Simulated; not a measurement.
{"formula": "NaTlNpTe3", "space_group": "P2_1/m", "property": "orbital make-up of the electronic states", "method": {"name": "r²SCAN+rVV10, with Löwdin's projections of the states", "program": "our DFT code", "known_error": "In our tests on 61 crystals, our DFT code and VASP agreed within 0.05 eV on a centre and 1 point on a share nine times in ten, but another choice of orbitals often changes a share by 10 to 60% of itself, and typically moves a centre by 0.1 eV, or by 0.3 for an early metal's d and 0.7 for a metal's p."}, "notes": ["Our DFT code projects the states on free atoms' orbitals, made orthogonal by Löwdin's method, and our own script averages over energy, so counts and shares are approximate.", "The remaining notes are on the crystal's structure and ground state.", "A partly filled 5f shell has several states in r²SCAN, and a calculation can end in one that is up to 0.1 eV per atom above the lowest, with another gap and another ranking of the magnetic orders.", "The ground state's moments on neptunium are the spins alone, without the orbital moments that spin–orbit coupling brings. The real moments on neptunium, and their order, may be quite different, or they may vanish.", "r²SCAN+rVV10 can choose the wrong magnetic order, or give one to a crystal that really has none."], "caution": "The crystal's structure or ground state is in some doubt; see the notes after the results.", "structure": {"cell": {"a": 8.374, "b": 4.477, "c": 10.783, "beta": 93.45}, "sites": [["Na", "2e", 0.2392, 0.25, 0.4907], ["Tl", "2e", 0.933, 0.25, 0.8364], ["Np", "2e", 0.5818, 0.25, 0.182], ["Te", "2e", 0.294, 0.25, 0.9884], ["Te", "2e", 0.5729, 0.25, 0.6736], ["Te", "2e", 0.8916, 0.25, 0.3306]], "relaxed_in": "r²SCAN+rVV10", "starting_structure": "a calculated one from the Alexandria database"}, "values": {"filled_shells": null, "shares_of_the_band_edges_percent": null}, "ground_state": {"method": "r²SCAN+rVV10", "program": "our DFT code", "energy_above_hull_meV_per_atom": 59, "magnetic_order": "antiferromagnetic"}, "notes_on_the_results": {"notes": ["A run for this analysis departs from the ground state's: a moment differs by 0.17 μB and the bands overlap by at least 0.52 eV where they had a gap of 0.41, though this report still divides filled states from empty ones at the valence-band top. So one of the two isn't converged, or they are in different states. For that reason its figures, which follow, don't count as the crystal's values. Filled states per atom, of the shells that this analysis covers, with their centre, and in brackets their mean energies around the 10% and the 90% mark: Tl 6s, 1.9 electrons at −4.88 eV (−6.32 to −1.02); Tl 6p, 1.2 electrons at −3.82 eV (−10.76 to −1.13); Np 6d, 2.3 electrons at −3.34 eV (−10.53 to −1.18); Np 5f, 4.3 electrons at −1.24 eV (−2.02 to −0.46); Te 5s, 1.7 electrons at −10.66 eV (−11.48 to −9.20); Te 5p, 4.6 electrons at −2.11 eV (−3.73 to −0.82). Energies are from the valence-band top, and states are counted down to −12 eV, or −17 for Tl 6s, Tl 6p, Np 6d, Te 5s and Te 5p. A shell may have gaps between its marks, and a little weight in a distant band can pull either one far out. The d shell of Np is wide enough to take in part of its neighbours' states, so its count can be too high. In reality the 5f states of Np are much changed by spin–orbit coupling and by correlation, which are left out, so their figures are only a rough guide.", "A run for this analysis departs from the ground state's: a moment differs by 0.17 μB and the bands overlap by at least 0.52 eV where they had a gap of 0.41, though this report still divides filled states from empty ones at the valence-band top. So one of the two isn't converged, or they are in different states. For that reason its figures, which follow, don't count as the crystal's values. States within 0.3 eV of the valence-band top: 50% Te 5p, 38% Np 5f, 4% Np 6d, 4% Tl 6s and 2% Tl 6p. The highest filled state itself is 55% Te 5p, 41% Np 5f, 2% Np 6d and 1% Tl 6p. The d shell of Np is wide enough to take in part of its neighbours' states, so its share can be too high. States within 0.3 eV of the conduction-band bottom: 52% Te 5p, 32% Np 5f, 8% Tl 6s, 3% Np 6d, 2% Tl 6p and 1% Te 5s. The lowest empty state itself is 56% Np 5f, 39% Te 5p, 2% Np 6d and 1% Tl 6p. The analysis covers only Tl 6s, Tl 6p, Np 6d, Np 5f, Te 5s and Te 5p, so any other shell, such as the s of Na and Np, counts among the other orbitals, however large its part. In reality the 5f states of Np are much changed by spin–orbit coupling and by correlation, which are left out, so their figures are only a rough guide.", "The remaining notes are on the crystal's structure and ground state.", "Against the structure on which the magnetic orders were first compared, the lowest one's relaxation shifts atoms by up to 0.05 Å.", "In r²SCAN+rVV10, a gap as narrow as this crystal's is often half the real one, or less."]}, "run_times": {"this_property": ["Our DFT code, r²SCAN+rVV10 single point with density of states (24 atoms, 84 k-points, 273-point k-mesh for the density of states, spin-polarised): 22 min on 16 vCPUs (Intel Xeon).", "Our DFT code, r²SCAN+rVV10 single point with density of states (24 atoms, 135 k-points, 273-point k-mesh for the density of states, spin-polarised): 15 min on 32 vCPUs (Intel Xeon).", "Together these used 14 vCPU-hours."]}}